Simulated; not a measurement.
{"formula": "InAlP2", "space_group": "I-42d", "property": "second-order optical susceptibility", "method": {"name": "r²SCAN perturbation theory to third order, for the electrons at low frequency with the ions held", "program": "The DFT code, with our own scripts for the figures over directions", "known_error": "In our tests on 17 crystals with gaps over 1.5 eV in r²SCAN, a main entry was typically 15% from the one measured with infrared light and at worst 3 times it, in NaNO₂, and small entries were far rougher."}, "notes": ["The response has local fields but no excitons, and keeps r²SCAN's own gap, which is about 2.0 eV on its k-mesh, though a mesh can miss the band edges.", "d is half of χ⁽²⁾, in Voigt's notation with x, y and z along a, b and c. Symmetry, and Kleinman's at low frequency, gives the entries that aren't listed, and all change sign in the inverted crystal.", "A powder's d is Kurtz and Perry's root mean square over orientations, which ignores phase matching. The largest d is a size, without its sign.", "Miller's ratio is the powder's d over the cube of the mean linear susceptibility.", "A direction in square brackets is a lattice vector's.", "The remaining notes are on the crystal's structure and ground state.", "The gap in r²SCAN is typically 20 to 30% too narrow, by our tests."], "caution": "Some of these results are doubtful; see the notes after them.", "values": {"powder_d_pm_per_V": 30.3, "largest_d_with_pump_and_harmonic_polarised_alike_pm_per_V": 41.5, "light_polarised_for_that_d": "along [221]", "d_pm_per_V": {"d14": 35.9}, "refractive_indices_for_light_polarised": {"across c": 2.913, "along c": 2.866}, "miller_ratio_pm_per_V": 0.075}, "measured": ["Measured on AlInP2 (alloy, F-43m): refractive index 2.9251 (film, at 1735.21 nm, spectroscopic ellipsometry at 1.735 µm)."], "structure": {"cell": {"a": 5.691, "c": 11.327}, "sites": [["In", "4a", 0, 0, 0], ["Al", "4b", 0, 0, 0.5], ["P", "8d", 0.2773, 0.25, 0.125]], "relaxed_in": "r²SCAN", "starting_structure": "a calculated one from the Alexandria database"}, "ground_state": {"method": "r²SCAN", "program": "dft", "energy_above_hull_meV_per_atom": 0, "magnetic_order": "none"}, "notes_on_the_results": {"notes": ["The k-points, the basis and the real-space grids leave an error of up to about 34% of the largest entry of χ⁽²⁾. That is the program's own bound, whose part from the k-points was 2 to 25 times the true error in our tests."]}, "run_times": {"this_property": ["r²SCAN DFPT Raman tensors and χ⁽²⁾ with their ground state, 2 runs (8 atoms, 6×6×6 k-mesh for the field's response in a reduced basis): 4.7 min (4×4×4 k-mesh) and 6.2 min (6×6×6 k-mesh) on 16 vCPUs."]}}